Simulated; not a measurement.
{"formula": "CoRu3", "space_group": "P-6m2", "property": "electric field gradients and quadrupole couplings", "method": {"name": "r²SCAN", "program": "dft", "known_error": "In our tests on 74 crystals, none a known magnet or with a U, 83 quadrupole couplings lay typically 10% from the measured ones, but small ones can be far off, and in four salts with nearly degenerate d orbitals Fe's Mössbauer splittings were mostly 1.6 to 3 times too large."}, "notes": ["The gradients are for atoms at rest. Vzz is the tensor's principal value of largest size. A coupling is the size of eQVzz/h, for the isotope's tabulated quadrupole moment Q (Stone, IAEA, INDC(NDS)-0833, 2021). A site's number counts its element's sites in the structure's order.", "The gradients are those of the magnetic state, whose order, uneven filling of the orbitals or slight distortion can give a site a gradient or an asymmetry that the structure's symmetry forbids. Where it makes a site's atoms differ, the largest is given. An NQR line leaves out the hyperfine field of that order, which would split it.", "The remaining notes are on the crystal's structure and ground state.", "r²SCAN puts the magnetic metals Cr, Fe and Co too low in energy beside many of their compounds, so one that has been made can seem unstable, most of all where that element is among its competing phases.", "r²SCAN can give a metal moments that are too large, or that the real one lacks, and can choose the wrong order."], "caution": "Some of these results are doubtful; see the notes after them.", "values": {"sites": {"Co": {"Vzz_1e21_V_per_m2": -2.36, "asymmetry": 0.0, "Vzz_axis": "along c", "isotope": "59Co", "quadrupole_coupling_size_MHz": 23.9, "highest_NQR_line_MHz": 5.13}, "Ru1": {"Vzz_1e21_V_per_m2": -1.7, "asymmetry": 0.0, "isotope": "101Ru", "quadrupole_coupling_size_MHz": 18.9, "highest_NQR_line_MHz": 5.67}, "Ru2": {"Vzz_1e21_V_per_m2": 0.93, "asymmetry": 0.0, "isotope": "101Ru", "quadrupole_coupling_size_MHz": 10.3, "highest_NQR_line_MHz": 3.1}}}, "structure": {"cell": {"a": 2.677, "c": 8.337}, "sites": [["Co", "1a", 0, 0, 0], ["Ru", "1b", 0, 0, 0.5], ["Ru", "2h", "1/3", "2/3", 0.2462]], "relaxed_in": "r²SCAN", "starting_structure": "an ordered model of a disordered alloy, made by putting other elements into a structure from the Materials Project or the Crystallography Open Database and relaxing it with the learned potential PET-OMat"}, "ground_state": {"method": "r²SCAN", "program": "dft", "energy_above_hull_meV_per_atom": 108, "magnetic_order": "ferromagnetic"}, "notes_on_the_results": {"notes": ["By Löwdin's projections, Co's d orbitals hold 7.69 electrons, and dxy + dx²−y² − (dxz + dyz)/2 − dz² is +0.03, with z along the axis of Vzz. These counts move charge from anions to cations, so they compare only between sites with like neighbours, and to about 0.03 electron. A positive imbalance makes Vzz more positive, but uneven p orbitals, which aren't counted, often outweigh it.", "At Ru1 and Ru2, a coarser mesh of k-points may change the gradient by up to a quarter, or by 0.04 × 10²¹ V/m² where it is small."]}, "run_times": {"this_property": ["r²SCAN single point with electric field gradients, 2 runs (4 atoms, spin-polarised): 39 s (9,000 k-points) and 92 s (24,696 k-points) on 16 vCPUs (AMD EPYC).", "r²SCAN single point (4 atoms, 5,000 k-points, spin-polarised): 97 s on 4 vCPUs (AMD EPYC).", "Together these used 41 vCPU-minutes."]}}